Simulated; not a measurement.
{"material": "amorphous Ga₅₅Zn₄₅ oxide", "family": "amorphous oxide semiconductors", "design": {"base": "Ga", "second": "Zn", "second_percent": 45, "third": null, "third_percent": 0, "fourth": null, "fourth_percent": 0}, "nominal_atomic_percent": {"Ga": 24.18, "O": 56.04, "Zn": 19.78}, "method": "One cell of this glass, which learned potentials quenched from the melt and DFT then relaxed. One cell's values scatter about the glass's. Springs kept the hot anions from pairing. So fast a quench leaves more disorder than a real glass has, and the composition may really crystallise or unmix. VASP then calculated the cells in r²SCAN+rVV10 at one k-point, without spin. A cell counts as relaxed if no force is over 0.15 eV/Å. A learned potential proposes how the ions follow a strain or a field, and directions in which it slides are pinned. That can leave one cell's modulus a fifth too high. The moduli are Voigt's averages, an upper bound. Neighbours are counted within 1.32 times the cation's usual distance to its three nearest anions, and their means are over the cations. The mean bond length averages each kind of bond's median. The formation energy is from the elements' crystals and molecules, whose runs had their own cutoff and k-meshes, with no correction. The electrons' responses are plain r²SCAN's. The spectrum is of independent electrons on a finer mesh, with the empty bands raised by HSE06's shift. Tauc's line is fitted where α is 30,000 to 200,000 per cm, and no gap is given where it ends well below the cells' lowest transitions. The index is at 633 nm, from ε∞ in a finite field, with that spectrum's dispersion.", "check_against_measurements": {"summary": "Against measurements on dense films and bulk glasses of oxides and oxynitrides, this method's mean error, and its root-mean-square error in a change, were: density 1% low and 5% (45 cases); Young's modulus 18% low and 21% (29 cases); index 1% high and 3% (34 cases); dielectric constant κ 3% low and 37% (76 cases); Tauc gap 13% low and 23% (31 cases, and 1 with no value). Over amorphous materials of all sorts, they were 1% high and 2% for 50 bond lengths, and 1% high and 13% for 53 coordination numbers. No formation energy or thermal conductivity was compared.", "properties": {"density": {"bar": "met", "least_change_taken_as_resolved": "12%"}, "Young's modulus": {"bar": "missed, with an error in a change of 21% (23% among films), against a bar of 11% and 64% for predicting no change", "least_change_taken_as_resolved": "26%"}, "refractive index": {"bar": "missed, with an error in a change of 4.1% among films, against a bar of 3.5% and 19% for predicting no change", "least_change_taken_as_resolved": "7%"}, "dielectric constant κ": {"bar": "missed, with an error in a change of 37% (45% among films), against a bar of 15% and 90% for predicting no change", "least_change_taken_as_resolved": "57%"}, "mean bond length": {"bar": "missed, with an error in a change of 2.7% among films, against a bar of 2% and 22% for predicting no change", "least_change_taken_as_resolved": "4%"}, "mean coordination number": {"bar": "missed, with an error in a change of 13% (15% among films), against a bar of 10% and 69% for predicting no change", "least_change_taken_as_resolved": "17%"}}}, "atoms_in_the_cell": {"Ga": 24, "O": 56, "Zn": 20}, "density_g_per_cm3": 5.271, "youngs_modulus_gpa": 98.369, "mean_coordination": 4.386, "mean_bond_length_angstrom": 1.926, "formation_energy_ev_per_atom": -1.815, "bulk_modulus_gpa": 104.279, "shear_modulus_gpa": 36.629, "failures": [], "structure_from_the_learned_potential": {"cubic_cell_side_angstrom": 10.743, "positions_angstrom": {"Ga": [[6.744, 6.32, 6.787], [7.874, 2.801, 8.97], [3.483, 1.054, 1.456], [9.217, 9.905, 1.183], [8.126, 2.211, 1.736], [1.098, 0.313, 3.305], [1.974, 6.502, 0.031], [8.517, 6.537, 8.858], [3.746, 9.466, 6.602], [9.42, 3.498, 4.286], [9.111, 10.089, 8.728], [2.377, 1.533, 7.339], [0.464, 7.561, 8.279], [2.2, 6.903, 5.73], [2.186, 3.652, 0.49], [3.488, 10.451, 9.577], [9.96, 4.491, 10.595], [6.089, 10.652, 0.604], [6.35, 7.77, 1.624], [0.424, 8.167, 3.403], [7.147, 3.361, 6.031], [0.539, 9.867, 5.994], [9.27, 0.162, 4.067], [9.503, 7.021, 1.353]], "O": [[0.293, 5.739, 8.307], [5.771, 8.86, 0.26], [10.14, 10.552, 7.26], [9.144, 3.178, 6.152], [5.16, 0.554, 9.898], [0.344, 5.773, 0.83], [1.917, 9.425, 3.338], [3.086, 7.1, 1.349], [6.693, 6.883, 8.534], [6.419, 2.853, 2.1], [6.45, 3.363, 9.963], [0.516, 3.114, 10.681], [8.64, 6.137, 10.709], [10.195, 0.15, 2.394], [8.74, 3.738, 1.018], [9.514, 8.132, 8.739], [5.268, 8.398, 3.05], [6.002, 2.537, 4.821], [4.18, 9.208, 8.393], [8.627, 6.149, 6.799], [5.057, 0.379, 2.11], [4.622, 5.201, 4.006], [8.757, 2.01, 3.479], [0.017, 8.436, 1.515], [3.469, 2.383, 0.209], [8.927, 4.37, 8.946], [7.902, 4.612, 4.414], [1.024, 2.752, 7.656], [2.235, 1.557, 2.681], [0.371, 3.944, 4.011], [7.812, 0.499, 0.982], [3.777, 7.898, 5.67], [6.015, 5.944, 1.636], [1.957, 0.55, 9.008], [4.188, 1.773, 7.761], [2.31, 10.628, 6.317], [3.084, 2.679, 5.476], [10.16, 10.279, 10.337], [6.771, 7.409, 5.261], [7.006, 2.173, 7.457], [5.254, 10.428, 6.007], [1.557, 6.804, 4.021], [9.226, 1.541, 8.964], [2.682, 5.4, 6.618], [9.761, 6.625, 3.182], [1.608, 7.93, 9.678], [2.875, 10.15, 0.635], [2.483, 4.336, 2.19], [7.488, 10.553, 4.016], [8.143, 8.388, 1.598], [0.171, 0.791, 4.886], [1.128, 8.141, 6.67], [10.121, 9.117, 4.64], [2.616, 4.962, 9.959], [5.932, 4.712, 6.552], [7.296, 9.961, 8.592]], "Zn": [[1.097, 9.384, 0.117], [0.806, 5.399, 2.838], [3.447, 8.805, 2.227], [9.88, 4.661, 7.201], [5.976, 8.583, 9.073], [6.085, 0.487, 7.806], [4.002, 5.614, 2.166], [10.093, 1.743, 7.09], [2.138, 3.134, 3.877], [6.213, 4.216, 3.438], [6.292, 1.251, 3.405], [0.334, 1.461, 9.705], [6.935, 4.602, 0.602], [8.542, 6.526, 4.678], [4.807, 2.525, 9.506], [4.979, 7.019, 4.417], [4.091, 4.375, 5.79], [4.624, 1.562, 5.753], [1.858, 4.553, 8.148], [6.341, 9.282, 4.753]]}}, "structure_relaxed_by_dft": {"cubic_cell_side_angstrom": 10.689, "positions_angstrom": {"Ga": [[6.706, 6.282, 6.754], [7.822, 2.784, 8.908], [3.486, 1.06, 1.452], [9.182, 9.861, 1.18], [8.079, 2.203, 1.703], [1.105, 0.336, 3.296], [1.995, 6.49, 0.027], [8.479, 6.473, 8.806], [3.715, 9.403, 6.573], [9.364, 3.502, 4.246], [9.053, 10.03, 8.702], [2.34, 1.567, 7.227], [0.464, 7.526, 8.251], [2.195, 6.838, 5.702], [2.186, 3.631, 0.493], [3.458, 10.438, 9.505], [9.93, 4.472, 10.516], [6.064, 10.579, 0.586], [6.316, 7.725, 1.643], [0.44, 8.128, 3.384], [7.11, 3.349, 5.978], [0.533, 9.805, 5.96], [9.216, 0.178, 4.053], [9.451, 6.981, 1.347]], "O": [[0.292, 5.698, 8.322], [5.701, 8.788, 0.274], [10.06, 10.472, 7.212], [9.09, 3.159, 6.109], [5.145, 0.57, 9.833], [0.348, 5.761, 0.801], [1.928, 9.392, 3.336], [3.097, 7.092, 1.348], [6.648, 6.814, 8.508], [6.359, 2.824, 2.05], [6.414, 3.388, 9.897], [0.527, 3.092, 10.614], [8.557, 6.102, 10.668], [10.155, 0.179, 2.381], [8.73, 3.734, 1.03], [9.458, 8.082, 8.715], [5.246, 8.356, 3.07], [5.942, 2.535, 4.776], [4.143, 9.152, 8.361], [8.605, 6.106, 6.752], [5.032, 0.331, 2.112], [4.568, 5.142, 4.003], [8.687, 2.007, 3.461], [0.019, 8.403, 1.511], [3.472, 2.378, 0.197], [8.875, 4.357, 8.881], [7.835, 4.604, 4.387], [0.967, 2.772, 7.596], [2.237, 1.584, 2.669], [0.376, 3.953, 4.016], [7.781, 0.495, 0.948], [3.781, 7.819, 5.673], [5.989, 5.895, 1.67], [1.925, 0.567, 8.914], [4.147, 1.787, 7.723], [2.291, 10.565, 6.258], [3.031, 2.617, 5.48], [10.13, 10.235, 10.286], [6.747, 7.376, 5.238], [6.964, 2.135, 7.394], [5.231, 10.368, 5.996], [1.575, 6.761, 3.985], [9.162, 1.517, 8.92], [2.649, 5.326, 6.584], [9.716, 6.581, 3.17], [1.626, 7.917, 9.623], [2.861, 10.121, 0.623], [2.472, 4.32, 2.189], [7.444, 10.491, 3.994], [8.098, 8.353, 1.599], [0.165, 0.815, 4.88], [1.118, 8.08, 6.627], [10.06, 9.069, 4.606], [2.649, 4.941, 9.914], [5.887, 4.672, 6.545], [7.241, 9.883, 8.597]], "Zn": [[1.107, 9.349, 0.135], [0.8, 5.375, 2.804], [3.462, 8.803, 2.217], [9.884, 4.611, 7.151], [5.913, 8.495, 9.041], [6.05, 0.464, 7.792], [3.976, 5.596, 2.171], [10.013, 1.71, 7.025], [2.132, 3.142, 3.875], [6.172, 4.205, 3.374], [6.259, 1.243, 3.375], [0.324, 1.445, 9.64], [6.944, 4.633, 0.567], [8.52, 6.517, 4.68], [4.786, 2.549, 9.432], [4.96, 6.949, 4.403], [4.077, 4.312, 5.784], [4.621, 1.541, 5.739], [1.864, 4.512, 8.139], [6.291, 9.233, 4.733]]}}, "run_times": ["melt and quench on the learned potential PET-MAD-S 1.6 (with VASP's single points, to correct its pressure), 6 runs (98 to 100 atoms): 1,733 to 3,811 s each on 16 vCPUs (AMD EPYC, Intel Xeon).", "r²SCAN+rVV10 relaxation in VASP, 6 runs (98 to 100 atoms): 588 to 2,967 s each on 16 vCPUs (AMD EPYC, Intel Xeon).", "r²SCAN response to a field in VASP, 4 runs (98 to 100 atoms): 2,058 to 2,769 s each on 16 vCPUs (AMD EPYC).", "r²SCAN+rVV10 force constants in VASP, 4 runs (98 to 100 atoms): 1,089 to 1,661 s each on 16 vCPUs (AMD EPYC, Intel Xeon).", "r²SCAN+rVV10 elastic constants in VASP, 6 runs (98 to 100 atoms): 1,645 to 3,414 s each on 16 vCPUs (AMD EPYC, Intel Xeon).", "HSE06 levels in VASP, 4 runs (98 to 100 atoms): 334 to 671 s each on 16 vCPUs (AMD EPYC).", "r²SCAN optical spectrum in VASP, 4 runs (98 to 100 atoms): 1,428 to 3,434 s each on 16 vCPUs (AMD EPYC, Intel Xeon)."]}